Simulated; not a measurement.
{"formula": "TiNb4In", "space_group": "Cmmm", "property": "surface energy and work function", "of": {"face": "(0 0 1)", "terminations": ["TiNb2, with Nb2In at 1.71 Å beneath it as cut", "Nb2In, with TiNb2 at 1.71 Å beneath it as cut"]}, "method": {"name": "r²SCAN on a slab", "program": "dft", "known_error": "In our r²SCAN tests on four faces of Fe and Ni, work functions were 0.25 to 1.0 eV too low, and Fe's mean surface energy matched measurement; other magnets' are untested."}, "notes": ["The slab was started in the crystal's magnetic order, and no other was tried at the face.", "The surface stress is rough: in our test on one face of a metal, it went from 0.8 to 1.9 N/m with the mesh and the thickness.", "The moments are sizes, for each element's outermost atoms, however deep those lie. Each is within a sphere whose radius is about 0.4 of its atom's shortest bond, so a change in that bond at the face changes the value by that alone.", "The cut breaks 31.3 Nb–Nb (2.82 to 3.43 Å), 6.3 Nb–In (2.98 Å), 6.3 Ti–In (2.87 Å), 6.3 Ti–Nb (2.82 Å), 3.1 In–In (3.43 Å) and 3.1 Ti–Ti (3.43 Å) bonds per nm², for the two new faces together.", "The slab's two sides differ, so its energy and stress are their means, and any pair of numbers is in the order of the terminations.", "The slab is bare and stoichiometric. A learned potential (PET-OMat) chose its cut and starting positions, from which r²SCAN relaxed it, with its middle held. A reconstruction may have been missed, and no other thickness was tried."], "caution": "The crystal's structure or ground state is in some doubt; see the notes after the results.", "values": {"mean_surface_energy_J_per_m2": 2.18, "work_function_eV": [3.61, 3.57], "mean_tensile_surface_stress_averaged_over_directions_N_per_m": 1.7, "outer_atoms_move_out_from_slab_middle_A": [{"Nb": -0.15, "Ti": 0.07}, {"Nb": -0.23, "In": 0.09}], "moment_within_spheres_of_topmost_atoms_μB": [{"Ti": 1.2}, {"Ti": 0.38}], "their_moment_within_spheres_in_the_crystal_μB": [{"Ti": 0.31}, {"Ti": 0.31}]}, "structure": {"cell": {"a": 4.612, "b": 13.853, "c": 3.426}, "sites": [["Ti", "2a", 0, 0, 0], ["Nb", "4i", 0, 0.3239, 0], ["Nb", "4j", 0, 0.162, 0.5], ["In", "2c", 0.5, 0, 0.5]], "relaxed_in": "r²SCAN", "starting_structure": "a calculated one from the Alexandria database", "slab": {"atoms": 36, "thickness_A": 10.3, "surface_cell": {"a": 7.3, "b": 9.22, "gamma": 108.4}}}, "ground_state": {"method": "r²SCAN", "program": "dft", "energy_above_hull_meV_per_atom": 1, "magnetic_order": "antiferromagnetic", "kind_of_order_is_decided_in_this_method": false}, "notes_on_the_results": {"notes": ["The remaining notes are on the crystal's structure and ground state.", "The magnetic order is undecided, since the lowest states are too close to rank with confidence. Only some starts reach its moments, and DFT often gives such a metal moments that the real one lacks, so this one's may not be real."]}, "run_times": {"this_property": ["The learned potential PET-OMat, first guess at the structure, which DFT may not use (12 atoms): 16 s on 4 vCPUs (AMD EPYC).", "The learned potential PET-OMat, screening and relaxations of candidate slabs, 3 runs (at most 96 atoms): from 40 s (1 face) to 2.8 min (13 faces) on 16 vCPUs, summing to 4.2 min.", "r²SCAN relaxation in a fixed cell (24 atoms, 49 k-points, spin-polarised, cell with vacuum, 5 steps): 2.1 min on 16 vCPUs (AMD EPYC).", "r²SCAN single point, 2 runs (spin-polarised): 48 s (12 atoms, 10×10×10 k-mesh) and 3.3 min (24 atoms, 100 k-points, cell with vacuum) on 16 vCPUs (AMD EPYC).", "r²SCAN relaxation in a fixed cell, 2 runs (spin-polarised, cell with vacuum, 6 steps): 6.1 min (36 atoms, 30 k-points) and 7.7 min (72 atoms, 18 k-points) on 16 vCPUs (Intel Xeon).", "r²SCAN relaxation in a fixed cell (36 atoms, 20 k-points, spin-polarised, cell with vacuum, 6 steps): 10 s on one H100 GPU.", "r²SCAN single point, 5 runs (spin-polarised): from 1.8 min (12 atoms, 912 k-points) to 13 min (72 atoms, 32 k-points, cell with vacuum) on 16 vCPUs (Intel Xeon), summing to 29 min.", "r²SCAN single point (24 atoms, 480 k-points, spin-polarised): 9 s on one H100 GPU.", "Together these used 14 vCPU-hours and 19 s of an H100.", "These runs were for 4 cuts of its faces together."]}}